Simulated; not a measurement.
{"formula": "KErTe2", "space_group": "R-3m", "property": "refractive index and optical absorption", "method": {"name": "r²SCAN+rVV10 by independent particles, moved to HSE06's gap, without excitons, local fields, phonons or spin–orbit coupling", "program": "our DFT code"}, "notes": ["The 4f electrons of Er are held in the core, so every transition from or to them is missing, and the real crystal can absorb light below these onsets.", "The onsets share the error of HSE06's gap. In our tests on six semiconductors with 4f electrons in the core, HSE06's gap was narrower than the measured one, mostly an edge of absorption, by 0.35 eV on average and by up to 0.6.", "Coordinates of k are in the reciprocal axes of the conventional cell.", "The remaining notes are on the crystal's structure and ground state.", "Er is calculated as trivalent, with its 4f electrons held in the core, so their moment and levels are left out. Its PAW file is pslibrary's, regenerated with an added f projector that was set by agreement with VASP.", "The gap in r²SCAN+rVV10 is typically 20 to 30% too narrow, by our tests.", "With spin–orbit coupling a gap in r²SCAN+rVV10 is usually too narrow, so it needn't be nearer the real one than the gap without.", "The ground state's values with spin–orbit coupling are our DFT code's without it, plus the changes that VASP finds in r²SCAN, since our DFT code can't add it with our PAW files that hold 4f electrons in the core."], "caution": "Some of these results are doubtful; see the notes after them.", "values": {"refractive_index_at_long_wavelengths": 2.47, "electronic_permittivity": 6.13, "refractive_index_at_589_nm": 2.73, "refractive_index_at_589_nm_by_polarisation": {"across c": 2.82, "along c": 2.54}, "birefringence_at_long_wavelengths": 0.163, "birefringence_at_589_nm": 0.277, "abbe_number": null, "onset_of_direct_absorption_at_1_per_μm_eV": 3.08, "onset_above_band_gap_eV": 1.13, "onset_of_direct_absorption_at_10_per_μm_eV": 3.11, "direct_absorption_at_589_nm_per_μm": 0, "efficiency_of_an_ideal_solar_cell_0.5_μm_thick_by_direct_absorption_percent": 2.1}, "structure": {"cell": {"a": 4.42, "c": 24.286}, "sites": [["K", "3a", 0, 0, 0], ["Er", "3b", 0, 0, 0.5], ["Te", "6c", 0, 0, 0.2365]], "relaxed_in": "r²SCAN+rVV10", "starting_structure": "a measured one from the Crystallography Open Database"}, "ground_state": {"method": "r²SCAN+rVV10", "program": "our DFT code", "energy_above_hull_meV_per_atom": 0, "magnetic_order_without_4f_moments": "none"}, "notes_on_the_results": {"notes": ["Every transition is moved up by 0.45 eV, which makes the least direct gap 3.08 eV, as in HSE06. The band gap in HSE06 is 1.95 eV, and without phonons nothing is absorbed between the two.", "The transition across r²SCAN+rVV10's least direct gap, at the zone-boundary point k = (0, 0.5, 1), is allowed: its Kane energy 2|p|²/m is 2.85 eV, as a mean over polarisations (4.3 across c and 0.00 along c).", "The polarisations' onsets lie close together: their spread, from where one reaches 1 per μm to where all do, is 0.03 eV.", "Up to 10 eV, the mean ε₂, smoothed, has peaks of 12 at 3.4 eV, 9.5 at 5.6 eV, 9.3 at 6.6 eV and 3.9 at 8.3 eV.", "The mean index rises by 0.2789 from 656 to 486 nm, for an Abbe number of 6.2, which doesn't count, since with phonons the crystal would absorb some of that light across its indirect gap.", "Sunlight (AM1.5G) offers 15.8 mA/cm² above the band gap of 1.95 eV, of which a film 500 nm thick on a mirror, with no reflection at its front, absorbs 1.5 by direct transitions. With only the radiative loss of a perfect absorber with that gap, a film's efficiency would be 2.1%. With so indirect a gap a real film also absorbs with a phonon's help, as silicon does, and could be far more efficient.", "Spin–orbit coupling, which is left out, narrows the least direct gap by an estimated 0.40 eV, and may move the onsets by as much. A solar cell's efficiency could be far from this one.", "The remaining notes are on the crystal's structure and ground state.", "The ground state's band edges weren't searched for again with spin–orbit coupling, so its gap with that may be too wide."], "on_the_method": {"known_error": "We have no test with 4f electrons held in the core, and in our tests on 54 other crystals with direct gaps over 1.2 eV, it missed the refractive index measured below the gap by 3% on average."}}, "run_times": {"this_property": ["Our DFT code, HSE06 single point with band energies (4 atoms, 75 k-points, bands at 3 k-points): 29 s on 16 vCPUs (AMD EPYC).", "Our DFT code, r²SCAN+rVV10 single point with independent-particle optics, 2 runs (4 atoms, 196 k-points): 13 s (1 k-point for the optics, 16 empty bands) and 2.0 min (30 empty bands) on 4 vCPUs (AMD EPYC).", "Together these used 17 vCPU-minutes."]}}